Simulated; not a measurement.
{"formula": "NaScCr2O8·2H2O", "space_group": "C2/c", "property": "spin–orbit splittings at the band edges", "method": {"name": "r²SCAN with spin–orbit coupling", "program": "dft", "known_error": "In our tests on 11 semiconductors with no atom heavier than tellurium, r²SCAN's split-off energies were typically 5% under the measured ones (in Carrier and Wei, arXiv:cond-mat/0403409), while its gaps are usually too narrow, and its spin splittings have had only one test against measurement (Sakano et al., arXiv:1205.3005)."}, "notes": ["The bands, and so the gap, were made self-consistent with spin–orbit coupling, with no atom moved.", "The crystal has an inversion, which with time reversal keeps every level twofold, so no band's spins are split.", "Coordinates of k are in the reciprocal axes of the conventional cell.", "The remaining notes are on the crystal's structure and ground state.", "In a chromate or an alkali metal's vanadate, the gap in r²SCAN can be too wide, as four were by 15 to 23% in our tests."], "values": {"r²SCAN_gap_without_the_coupling_eV": 3.07, "r²SCAN_gap_with_the_coupling_eV": 3.06, "valence_top_at": "near k = (0.67, 0, 0)", "conduction_bottom_at": "near k = (0.92, 0, −0.46)", "valence_spin_splitting_meV": 0, "valence_spin_splitting_coefficient_α_eV_Å": 0, "conduction_spin_splitting_meV": 0, "conduction_spin_splitting_coefficient_α_eV_Å": 0}, "structure": {"cell": {"a": 14.386, "b": 5.525, "c": 10.844, "beta": 111.59}, "sites": [["Na", "4e", 0, 0.6955, 0.25], ["Sc", "4c", 0.25, 0.25, 0], ["Cr", "8f", 0.0898, 0.2339, 0.4537], ["O", "8f", 0.0258, 0.2855, 0.1315], ["O", "8f", 0.1081, 0.2319, 0.6095], ["O", "8f", 0.1234, 0.0354, 0.9111], ["O", "8f", 0.1571, 0.4554, 0.4219], ["O", "8f", 0.22, 0.2677, 0.1765], ["H", "8f", 0.1525, 0.2743, 0.1786], ["H", "8f", 0.2283, 0.2236, 0.7344]], "relaxed_in": "r²SCAN", "starting_structure": "a calculated one from the Open Quantum Materials Database"}, "ground_state": {"method": "r²SCAN", "program": "dft", "energy_above_hull_meV_per_atom": 0, "magnetic_order": "none"}, "notes_on_the_results": {"notes": ["Without the coupling, neither edge is a threefold level that lies clear of the other bands, so no split-off energy is given."]}, "run_times": {"this_property": ["r²SCAN+SOC single point with band energies (36 atoms, 30 k-points, with a search for the band edges over many further k-points): 38 s on 16 vCPUs (Intel Xeon)."]}}